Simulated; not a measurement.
{"formula": "Ir2SnSb", "space_group": "Pmc2_1", "property": "plasma frequency and Fermi velocity", "method": {"name": "r²SCAN", "program": "The DFT code and BoltzTraP2 26.3.1", "known_error": "In our tests on 28 metals, its plasma frequencies missed the measured ones by 13% in the median and were mostly too high, most of all in the magnets Fe and FeSn, at 1.7 and 2.6 times the measured."}, "notes": ["BoltzTraP2 interpolated the bands from 585 irreducible k-points. The sums over the Fermi surface are at 300 K, without spin–orbit coupling. The plasma frequency is Drude's, unscreened. All electrons are taken to have one mean free path λ, which isn't calculated. Correlations that make electrons heavier are left out."], "values": {"plasma_frequency_eV": 3.68, "rms_fermi_velocity_1e5_m_per_s": 6.48, "resistivity_times_mean_free_path_1e-16_ohm_m2": 25.3, "lowest_plasma_frequency_eV": 2.98, "highest_plasma_frequency_eV": 4.67, "resistivity_times_mean_free_path_along_best_axis_1e-16_ohm_m2": 17.0, "resistivity_times_mean_free_path_along_worst_axis_1e-16_ohm_m2": 37.2}, "structure": {"cell": {"a": 3.984, "b": 6.685, "c": 5.72}, "sites": [["Ir", "2a", 0, 0.0327, 0], ["Ir", "2b", 0.5, 0.4657, 0.0075], ["Sn", "2a", 0, 0.34, 0.2966], ["Sb", "2b", 0.5, 0.1662, 0.707]], "relaxed_in": "r²SCAN", "starting_structure": "a calculated one from the Open Quantum Materials Database"}, "ground_state": {"method": "r²SCAN", "program": "dft", "energy_above_hull_meV_per_atom": 21, "magnetic_order": "none"}, "notes_on_the_results": {"notes": ["The plasma frequency is 4.67 eV along a, 3.14 along b and 2.98 along c, with a root mean square of 3.68. On their own k-mesh, these sums have 0.23 states per eV and atom at the Fermi level.", "The resistivity times λ is 17.0 × 10⁻¹⁶ Ω m² along a, 30.7 along b and 37.2 along c, with a harmonic mean of 25.3."]}, "run_times": {"this_property": ["r²SCAN single point with band energies (8 atoms, 280 k-points, bands at 96 k-points): 27 s on 4 vCPUs (AMD EPYC).", "r²SCAN single point with band energies, 4 runs (8 atoms, 280 k-points): from 14 s (bands at 236 k-points) to 23 s (bands at 320 k-points) on 16 vCPUs (AMD EPYC), summing to 78 s.", "BoltzTraP2, band interpolation and Boltzmann transport, 3 runs (8 atoms, 5 bands): from 5 s (585 irreducible k-points) to 7 s (236 irreducible k-points) on 4 vCPUs (AMD EPYC), summing to 18 s.", "Together these used 24 vCPU-minutes."]}}